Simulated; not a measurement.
{"formula": "Ca2CeO4", "space_group": "Pbam", "property": "effective masses", "method": {"name": "r²SCAN without spin–orbit coupling or phonons, as the bare bands' conductivity masses, averaged over each edge's carriers at 300 K", "program": "The DFT code and BoltzTraP2 26.3.1"}, "notes": ["A carrier's mass is the harmonic mean over directions.", "The distance to the next band is the least at one k-point, among the states within 0.1 eV of the edge.", "Values are capped at 50 mₑ. A heavier mass is only rough, and the interpolation's noise can make it far too light.", "Coordinates of k are in the reciprocal axes of the conventional cell.", "The remaining notes are on the crystal's structure and ground state.", "The gap in r²SCAN is typically 20 to 30% too narrow, by our tests."], "caution": "Some of these results are doubtful; see the notes after them.", "structure": {"cell": {"a": 5.81, "b": 9.91, "c": 3.518}, "sites": [["Ca", "4g", 0.0602, 0.3217, 0], ["Ce", "2b", 0, 0, 0.5], ["O", "4g", 0.2414, 0.0391, 0], ["O", "4h", 0.1549, 0.7969, 0.5]], "relaxed_in": "r²SCAN", "starting_structure": "a calculated one from the Materials Project"}, "values": {"electron_mass_mₑ": 26, "electron_masses_by_direction_mₑ": {"along c": 9.8, "along a": "over 50", "along b": "over 50"}, "electron_density_of_states_mass_mₑ": 24, "effective_density_of_conduction_states_at_300_K_per_cm3": 2.9e+21, "conduction_bottom_at": "zone-boundary point k = (0.5, 0.5, 0)", "distance_to_the_next_conduction_band_eV": 0.0, "hole_mass_mₑ": 4.3, "hole_masses_by_direction_mₑ": {"along c": 4.2, "along a": 4.3, "along b": 4.5}, "hole_density_of_states_mass_mₑ": 4.9, "effective_density_of_valence_states_at_300_K_per_cm3": 2.7e+20, "valence_top_at": "zone-boundary point k = (0, 0, 0.5)", "distance_to_the_next_valence_band_eV": 0.0}, "ground_state": {"method": "r²SCAN", "program": "dft", "energy_above_hull_meV_per_atom": 39, "magnetic_order": "none"}, "notes_on_the_results": {"notes": ["Electrons, whose edge lies at the zone-boundary point k = (0.5, 0.5, 0): 9.83 mₑ along c, 74 along a and 1100 along b, with a harmonic mean of 25.8. Their density-of-states mass, with all bands and valleys, is 23.9 mₑ. Two bands meet at the edge, to within 5 meV.", "HSE06 puts the conduction bottom at zone-boundary point k = (0.5, 0.5, 0.5), so the electrons' masses may differ from these.", "The conduction band may be cerium's 4f, which r²SCAN misplaces."], "on_the_method": {"known_error": "We have no test on bands as narrow as its electrons' and holes', whose masses depend strongly on the functional, and whose real carriers often hop as small polarons."}}, "run_times": {"this_property": ["r²SCAN single point with band energies (14 atoms, 48 k-points, bands at 54 k-points): 21 s on 4 vCPUs (AMD EPYC).", "r²SCAN single point with band energies, 4 runs (14 atoms, 48 k-points): from 4 s (bands at 166 k-points) to 28 s (bands at 320 k-points) on 16 vCPUs, summing to 54 s.", "BoltzTraP2, band interpolation and Boltzmann transport (14 atoms, 11 bands, 467 irreducible k-points): 8 s on 4 vCPUs (Intel Xeon).", "Together these used 16 vCPU-minutes."]}}